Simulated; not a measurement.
{"step": "CF3C(O)O* → CF3CO* + O*", "face": "Ir(211)", "about": "Part of a network of reactions for the thermal atomic layer deposition of Ir on itself. The slab was cut from the crystal at rev-vdW-DF2's lattice (a = 3.859 Å), and is 8.5 Å thick, with its lowest 50% of atoms held. It has (111) terraces three atoms wide, between (100) steps. In rev-vdW-DF2's tests of this slab with Cl, CO and an adatom, a finer k-mesh than the energies' moved an energy of adsorption by up to 0.008 eV (0.4%), a wider cell (where the site was the same) by 0.009 eV (0.5%), and more held layers by 0.02 eV (1.2%), where the percentages are of those energies' mean size.", "method": "Plane-wave PAW DFT in our DFT code. rev-vdW-DF2 made the structures and vibrations, from starts that learned potentials proposed, and r²SCAN+rVV10, optB88-vdW and RPBE are single points on those structures. optB88-vdW is close kin to rev-vdW-DF2, so their agreement shows little, and RPBE has no dispersion, so it binds large fragments too weakly. A star marks what is adsorbed. Each fragment is alone in its cell on a clean face, where a film that grows is crowded and rough. Energies are electronic, with no zero-point energy unless they say so. The slab is Ir72, with its lowest 36 atoms held, in a cell of 1.09 nm² by 27.5 Å, with a dipole correction. Its k-mesh is 2×2 shifted for structures and 3×3 shifted for energies, which are extrapolated from a Gaussian smearing of 0.2 eV. Each energy had a search for lower electronic states. rev-vdW-DF2's also tested for a magnet, and the other methods have spin only where it found one. Wavenumbers are with the slab held still, so by the reduced mass the stretch of a bond to one of its atoms is too low, by up to about half where that atom is much the lighter. Reactants and products are each at their lowest found, and apart, from runs that aren't among those timed here. Atoms count as bonded within 1.22 times the sum of their covalent radii plus 0.1 Å, and hollows of different stacking aren't told apart.", "search": "The learned potential PET-MAD began 18 scans and 40 guesses with the bonds half made, and refined the lowest, which it also tried at 24 other places. Another learned potential climbed from 32 copies of the lowest tops. DFT tried 1 of the lowest paths, and a lower one may exist. Moves between sites and conformers are taken to be faster than the step. One calculator jumped between all these structures, which is the likely cause of any warning on its trajectory's energy.", "known_errors": ["Against 15 barriers of small molecules on Ru, Rh, Ir and NiAl, derived from measurements (three are those of functionals that match molecular beams, one of them RPBE), the mean absolute error was 0.41 eV (46% of the mean size) in rev-vdW-DF2, 0.50 (55%) in r²SCAN+rVV10, 0.35 (39%) in optB88-vdW and 0.16 (18%) in RPBE. On average rev-vdW-DF2 put the 7 from the gas 0.56 eV (77%) too low, the 5 splittings on the surface 0.29 eV (31%) too low and the 3 recombinations 0.28 eV (22%) too high. In rev-vdW-DF2, 29 differences between them of over 0.2 eV (0.87 on average) were 58% off, and 86% had the right sign. So rev-vdW-DF2 missed our pass mark (0.2 eV and 25%, with differences under 50% off and 85% right in sign). RPBE met it. Trends between faces are barely tested. No measured case had a halogen, a precursor or a large ligand, or was on Mo or a silicide.", "A random 162 steps were searched again on PET-MAD alone, about three times as hard and from another seed. In rev-vdW-DF2 its top was over 0.1 eV lower (about 14% of a typical barrier) in 24, and that much higher in 11. Only 10 of the lower ones were converged saddles that lead to the products, and those were at most 0.5 eV lower.", "As a test of the program alone, VASP made r²SCAN+rVV10 single points on the same structures for 1099 steps of smaller fragments without spin. Its barriers differed from our DFT code's by a mean 0.004 eV (0.6% of their mean size), and by at most 0.03."], "outcome": "The top is a saddle that was converged on DFT's forces, with a negative curvature along its mode. DFT relaxations from its two sides gave the structures before and after it. Those could stop at 0.05 eV/Å, so either may be a shelf and no true minimum.", "top_above_the_reactants_eV": {"rev-vdW-DF2": 1.19, "r²SCAN+rVV10": 1.21, "optB88-vdW": 1.2, "RPBE": 1.53, "range": "0.34 eV, 27% of their mean size (0.02 eV without RPBE)"}, "reaction_energy_eV": {"rev-vdW-DF2": -0.18, "r²SCAN+rVV10": -0.2, "optB88-vdW": -0.18, "RPBE": -0.03, "range": "0.17 eV, 115% of their mean size (0.02 eV without RPBE)", "signs": "too near zero to tell"}, "rates": {"about": "By transition-state theory, at kT/h over the highest in free energy of the top and the two sides, with no tunnelling, diffusion or count of equivalent paths. Where two fragments meet, a constant is per site, and is to be multiplied by both coverages. The adsorbate's atoms vibrate harmonically on a rigid slab, with imaginary modes and those under 50 cm⁻¹ raised to that, which understates the entropy of what is loosely bound.", "°C": [200, 300, 400], "forward": {"rev-vdW-DF2_zero_point_change_to_the_top_eV": -0.07, "rev-vdW-DF2_prefactor_over_the_top_at_300_°C_per_s": "2.3e+12", "log10_rate_constant_per_s": {"rev-vdW-DF2": [0.5, 2.6, 4.1], "r²SCAN+rVV10": [0.3, 2.4, 3.9], "optB88-vdW": [0.4, 2.5, 4.0], "RPBE": [-3.1, -0.4, 1.5], "range": [3.6, 3.0, 2.6], "range_without_RPBE": [0.2, 0.2, 0.2]}}, "backward": {"rev-vdW-DF2_zero_point_change_to_the_top_eV": -0.01, "rev-vdW-DF2_prefactor_over_the_top_at_300_°C_per_s": "2.9e+12", "log10_rate_constant_per_s": {"rev-vdW-DF2": [-2.0, 0.5, 2.3], "r²SCAN+rVV10": [-2.5, 0.1, 2.0], "optB88-vdW": [-2.1, 0.4, 2.2], "RPBE": [-4.0, -1.1, 0.9], "range": [2.0, 1.6, 1.4], "range_without_RPBE": [0.5, 0.4, 0.3]}}}, "in_rev-vdW-DF2": {"apart": {"CF3C(O)O*": "O to 1 Ir (×2)", "O*": "O to 2 Ir", "CF3CO*": "O to 1 Ir; C to 1 Ir"}, "along_the_path": {"before": {"eV_against_the_top_on_the_structures_mesh": -0.39, "parting_C2–O3_Å": 1.39, "bonded": "O to 1 Ir; C to 1 Ir; O to 2 Ir"}, "top": {"eV_against_the_top_on_the_structures_mesh": 0.0, "parting_C2–O3_Å": 1.9, "bonded": "O to 1 Ir; C to 1 Ir; O to 2 Ir"}, "after": {"eV_against_the_top_on_the_structures_mesh": -0.42, "parting_C2–O3_Å": 2.94, "bonded": "O to 1 Ir; C to 2 Ir; O to 2 Ir"}}, "at_the_top": {"bonds_to_the_slab_Å": {"O1–Ir(s)": [2.15], "C2–Ir(s)": [2.03], "O3–Ir(s)": [1.93, 2.09]}, "own_bonds_Å": {"O1–C2": 1.26, "C2–C4": 1.54, "C4–F5": 1.36, "C4–F6": 1.34, "C4–F7": 1.34}, "bader_charge_e": -0.99, "bader_charges_e": {"O1": -1.03, "C2": 0.82, "O3": -0.74, "C4": 1.81, "F5": -0.61, "F6": -0.61, "F7": -0.63}, "work_function_eV": {"clean": 5.53, "with_it": 5.94}, "d_band_centre_of_the_bonded_atoms_when_clean_eV": -2.03, "largest_move_of_a_slab_atom_Å": 0.19, "wavenumbers_cm-1": "255i 36 53 62 157 162 240 286 342 395 448 473 514 556 606 709 902 1079 1142 1187 1400", "structure_Å": "O1 0.00 0.00 1.45; C2 0.16 1.23 1.69; O3 1.97 1.76 1.43; C4 -0.10 1.70 3.13; F5 -1.44 1.68 3.33; F6 0.47 0.88 4.03; F7 0.34 2.95 3.35; Ir(s) 0.26 -0.12 -0.68; Ir(s) 0.51 2.48 0.13; Ir(s) 2.86 0.69 0.09"}}, "run_times": ["a search for a fragment's poses with the learned potential PET-MAD (79 atoms): 888 s on 16 vCPUs (AMD EPYC).", "a search for a step's saddles with the learned potential PET-MAD (79 atoms): 1,611 s on 16 vCPUs (Intel Xeon).", "rev-vdW-DF2 search for a saddle and its ends in our DFT code, with the learned potential PET-MAD choosing the steps (79 atoms): 428 s on 16 vCPUs (Intel Xeon).", "rev-vdW-DF2 relaxation of a slab in our DFT code (72 atoms): 37 s on 16 vCPUs (AMD EPYC).", "rev-vdW-DF2 single point on a slab in our DFT code, with a search for lower electronic states, 3 runs (72 to 79 atoms): 43 to 793 s each on 16 vCPUs (AMD EPYC, Intel Xeon).", "r²SCAN+rVV10 single point on a slab in our DFT code, with a search for lower electronic states, 2 runs (72 to 79 atoms): 174 to 302 s each on 16 vCPUs (AMD EPYC).", "optB88-vdW single point on a slab in our DFT code, with a search for lower electronic states, 2 runs (72 to 79 atoms): 76 to 134 s each on 16 vCPUs (AMD EPYC, Intel Xeon).", "RPBE single point on a slab in our DFT code, with a search for lower electronic states, 2 runs (72 to 79 atoms): 53 to 114 s each on 16 vCPUs (AMD EPYC, Intel Xeon).", "searches for saddles and their ends with a learned potential, and not DFT (79 atoms): 16 s on one shared H100.", "rev-vdW-DF2 force constants of an adsorbate by finite differences in our DFT code, 2 runs (79 atoms): 278 to 958 s each on 16 vCPUs (AMD EPYC, Intel Xeon)."]}